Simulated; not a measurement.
{"formula": "YCuS2", "space_group": "P2_12_12_1", "property": "Seebeck coefficient against doping and temperature", "of": {"carriers": "holes"}, "method": {"name": "Boltzmann equation at a constant relaxation time, on HSE06's bands with spin–orbit coupling, as our own script fitted them to its levels and r²SCAN's", "program": "The DFT code and BoltzTraP2 26.3.1", "known_error": "In our only tests with gaps over 1 eV in r²SCAN, on three oxides and TiCoSb, whose gaps reach 2.2 eV, it fell short of all 14 measured coefficients, typically by a third. Our checks add no k-points between the lines that a note describes, so a value can occasionally be off by several times what they show, above all where many bands cross near an edge, as in a supercell."}, "notes": ["Each mass is that of one parabolic band with as many holes and the same conductivity or Seebeck coefficient.", "The values without an axis are for grains of all orientations side by side.", "While one sign of carrier conducts, the coefficient depends on how the relaxation time changes with energy, and not on its length. The second set of values has scattering in proportion to the density of states, which in doped crystals missed measurements by more, nearly always falling short, and sometimes had the wrong sign.", "Doping only moves the Fermi level in the static crystal's bands, which is crude at 10²¹ per cm³. Phonon drag and polarons are left out, and whether the crystal can be so doped or so heated isn't calculated.", "The remaining notes are on the crystal's structure and ground state.", "r²SCAN puts Cu's and Ag's filled d levels too high, so such a compound's gap is typically 0.6 to 1.1 eV too narrow, and can close."], "caution": "The crystal's structure or ground state is in some doubt; see the notes after the results.", "structure": {"cell": {"a": 4.21, "b": 6.059, "c": 12.557}, "sites": [["Y", "4a", 0.2272, 0.1862, 0.1233], ["Cu", "4a", 0.008, 0.3111, 0.6287], ["S", "4a", 0.2266, 0.1127, 0.7767], ["S", "4a", 0.2331, 0.5241, 0.9804]], "relaxed_in": "r²SCAN", "starting_structure": "a calculated one from the Materials Cloud three-dimensional crystals database, as copied in the data set Massive Atomic Diversity"}, "values": {"net_doping_per_cm3": [1e+18, 1e+19, 1e+20, 1e+21], "seebeck_coefficient_microvolt_per_K": {"300 K": [548, 353, 177, 76], "600 K": [670, 473, 282, 131], "900 K": [739, 541, 346, 169]}, "seebeck_coefficient_with_scattering_by_density_of_states_microvolt_per_K": {"300 K": [466, 272, 111, 2], "600 K": [576, 379, 190, 41], "900 K": [644, 446, 251, 82]}, "seebeck_coefficient_by_axis_microvolt_per_K": {"a": {"300 K": [535, 340, 165, 65], "600 K": [654, 457, 266, 117], "900 K": [723, 525, 330, 156]}, "b": {"300 K": [561, 365, 182, 65], "600 K": [666, 468, 276, 121], "900 K": [732, 534, 338, 161]}, "c": {"300 K": [535, 343, 197, 129], "600 K": [736, 539, 352, 180], "900 K": [796, 597, 400, 206]}}, "conductivity_over_relaxation_time_1e18_per_ohm_m_s": {"300 K": [0.026, 0.25, 2.4, 19], "600 K": [0.021, 0.21, 2.1, 17], "900 K": [0.017, 0.17, 1.7, 14]}, "conductivity_over_relaxation_time_by_axis_1e18_per_ohm_m_s": {"a": {"300 K": [0.029, 0.29, 2.6, 18], "600 K": [0.022, 0.22, 2.1, 15], "900 K": [0.016, 0.16, 1.6, 13]}, "b": {"300 K": [0.04, 0.4, 4.1, 30], "600 K": [0.035, 0.35, 3.4, 26], "900 K": [0.027, 0.27, 2.6, 22]}, "c": {"300 K": [0.007, 0.069, 0.59, 9.4], "600 K": [0.0076, 0.076, 0.77, 9.4], "900 K": [0.0082, 0.082, 0.83, 8.7]}}, "fermi_level_below_the_valence_band_top_eV": {"300 K": [-0.09, -0.03, 0.04, 0.18], "600 K": [-0.26, -0.14, -0.01, 0.15], "900 K": [-0.46, -0.28, -0.1, 0.11]}, "conductivity_mass_in_electron_masses": {"300 K": [1.1, 1.1, 1.2, 1.5], "600 K": [1.3, 1.3, 1.4, 1.7], "900 K": [1.6, 1.6, 1.7, 2.0]}, "seebeck_mass_in_electron_masses": {"300 K": [1.5, 1.6, 1.7, 2.6], "600 K": [2.0, 2.0, 2.0, 2.5], "900 K": [2.2, 2.2, 2.3, 2.4]}, "highest_power_factor_over_relaxation_time_1e10_W_per_m_K2_s": {"300 K": 11, "600 K": 29, "900 K": 41}, "doping_at_that_power_factor_per_cm3": {"300 K": 1e+21, "600 K": 1e+21, "900 K": 1e+21}, "seebeck_coefficient_at_that_power_factor_microvolt_per_K": {"300 K": 76, "600 K": 131, "900 K": 169}, "with_a_coefficient_of_at_least_100_microvolt_per_K": {"highest_power_factor_over_relaxation_time_1e10_W_per_m_K2_s": {"300 K": 8.3}, "doping_at_that_power_factor_per_cm3": {"300 K": 2e+20}, "seebeck_coefficient_at_that_power_factor_microvolt_per_K": {"300 K": 121}}, "gap_of_these_bands_eV": 2.1}, "ground_state": {"method": "r²SCAN", "program": "dft", "energy_above_hull_meV_per_atom": 52, "magnetic_order": "none"}, "notes_on_the_results": {"notes": ["The bands are r²SCAN's, corrected by a fit to HSE06's own levels at 38 k-points. Near the edges the fit misses a point that is left out of it by about 5 meV, on average.", "The bands have a gap of 2.10 eV, against a gap of 1.34 eV in r²SCAN with spin–orbit coupling.", "The sums count the calculated bands' states within 1.2 eV of the band edges, with BoltzTraP2's limit on the Fermi function's argument (fd._FD_XMAX) set to 60. For the second set, our script finds the mean squared velocity at each energy in bins of 0.005 meV, on up to eight randomly shifted k-meshes.", "BoltzTraP2 interpolated the bands from 301 k-points that symmetry leaves distinct, and misses further points near the edges by about 1 meV. The crystal's lattice planes lie up to 12.6 Å apart, so each k-point near a band edge was put on a line of 12 across the zone, at right angles to those planes. As a check, the sums were repeated with lines of half as many, and with a Fourier series that is smoother from one line to the next, each time with other random shifts. That changes the given tables of Seebeck coefficients and conductivities by 4% or less, with a coefficient's size taken as at least 86 μV/K and at most 500.", "The highest power factor is sought among the dopings of 10¹⁷ to 10²¹ per cm³ that give the coefficient the carriers' own sign, and leave the Fermi level within 0.5 eV of the gap. At 300, 600 and 900 K it is still rising at one of those limits. At 300 K its coefficient is under 100 μV/K in size, so the carriers' own conduction of heat would leave a poor thermoelectric.", "The remaining notes are on the crystal's structure and ground state.", "The crystal lies 52 meV per atom above another structure of this formula, one from the Materials Project in space group Pnma."]}, "run_times": {"this_property": ["r²SCAN+SOC single point with band energies, 6 runs (16 atoms, 30 k-points): from 19 s (bands at 8 k-points) to 63 s (bands at 77 k-points) on 16 vCPUs (AMD EPYC), summing to 3.1 min.", "Gaussian-process model of a hybrid's correction to the bands, 3 runs: 1 to 2 s each on 4 vCPUs (AMD EPYC), summing to 5 s.", "HSE06+SOC single point with band energies, 4 runs (16 atoms, 18 k-points, light settings): from 1.9 min (bands at 6 k-points) to 3.5 min (bands at 9 k-points) on 32 vCPUs, summing to 9.6 min.", "r²SCAN+SOC single point with band energies, 3 runs (16 atoms, 30 k-points): from 61 s (bands at 60 k-points) to 5.1 min (bands at 61 k-points) on 16 vCPUs (Intel Xeon), summing to 8.7 min.", "BoltzTraP2, band interpolation and Boltzmann transport, 3 runs (16 atoms, 24 bands): from 16 s to 24 s (both of those: 301 irreducible k-points) on 4 vCPUs (AMD EPYC), summing to 60 s.", "Together these used 8.3 vCPU-hours."]}}